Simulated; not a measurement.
{"formula": "La3YAg2", "space_group": "Pmc2_1", "property": "orbital make-up of the electronic states", "method": {"name": "r²SCAN, with Löwdin's projections of the states", "program": "our DFT code", "known_error": "In our tests on 61 crystals, our DFT code and VASP agreed within 0.05 eV on a centre and 1 point on a share nine times in ten, but another choice of orbitals often changes a share by 10 to 60% of itself, and typically moves a centre by 0.1 eV, or by 0.3 for an early metal's d and 0.7 for a metal's p."}, "notes": ["Our DFT code projects the states on free atoms' orbitals, made orthogonal by Löwdin's method, and our own script averages over energy, so counts and shares are approximate.", "A shell's centre is the mean energy of the middle 80% of its filled states, over all its element's atoms, and its marks are the means around their 10% and 90% points. Its count includes its share of the bonds, so a formally empty shell has one too.", "Energies are from the Fermi level, and states are counted down to −12 eV, or −17 for La 5d and Y 4d. A shell may have gaps between its marks, so its centre is a mean and needn't be a level. Weight in a distant band can pull a mark far out, and the centre too.", "Densities of states are of both spins, and are converged to about 5%, except beside narrow peaks and in dips. Those at the Fermi level are averaged over about 0.1 eV, so beside a steep edge they take in its tail.", "The rest of the states lies in shells that aren't named, such as most elements' outer s, or in no orbital, as between the atoms. Most metals' empty p shells aren't projected on, so their neighbours' counts and shares take in part of that weight.", "The d shells of La and Y are wide enough to take in part of the neighbours' states, so their weight in the filled states and at the Fermi level can be too high.", "The f shell of La is empty in the free atom, so its count is mixed in from other states, and its weight in the filled states and at the Fermi level depends much on the projection."], "values": {"filled_shells": {"La 5d": {"electrons_per_atom": 2.4, "centre_eV": -1.22, "lower_mark_eV": -3.9, "upper_mark_eV": -0.2}, "La 4f": {"electrons_per_atom": 0.1, "centre_eV": -1.12, "lower_mark_eV": -4.9, "upper_mark_eV": -0.1}, "Y 4d": {"electrons_per_atom": 1.9, "centre_eV": -1.06, "lower_mark_eV": -3.7, "upper_mark_eV": -0.1}, "Ag 4d": {"electrons_per_atom": 9.7, "centre_eV": -5.12, "lower_mark_eV": -5.2, "upper_mark_eV": -5.0}}, "states_at_the_fermi_level_per_eV_per_atom": 0.97, "mean_states_per_eV_per_atom_in_ranges_from_the_fermi_level": {"−1.5 to 0 eV": 0.94, "−0.3 to 0 eV": 1.12, "0 to 0.3 eV": 0.79, "0 to 1.5 eV": 1.35}, "shares_at_the_fermi_level_percent": {"La 5d": 55, "Y 4d": 18, "La 4f": 6, "Ag 4d": 2, "the rest": 18}, "states_at_the_fermi_level_per_eV_per_atom_of_its_element": {"La 5d": 1.08, "La 4f": 0.12, "Y 4d": 1.07, "Ag 4d": 0.068}}, "structure": {"cell": {"a": 5.294, "b": 9.543, "c": 7.166}, "sites": [["La", "2a", 0, 0.0716, 0], ["La", "2a", 0, 0.3366, 0.3417], ["La", "2b", 0.5, 0.1653, 0.6578], ["Y", "2b", 0.5, 0.4366, 0.0067], ["Ag", "2a", 0, 0.3534, 0.7746], ["Ag", "2b", 0.5, 0.1617, 0.228]], "relaxed_in": "r²SCAN", "starting_structure": "a calculated one from the Alexandria database"}, "ground_state": {"method": "r²SCAN", "program": "our DFT code", "energy_above_hull_meV_per_atom": 19, "magnetic_order": "none"}, "notes_on_the_results": {"notes": ["Within 1.5 eV of the Fermi level the density of states, per eV and atom and averaged over about 0.1 eV, is highest (2.00) at the upper end of that range. Within 1.5 eV of the Fermi level it is lowest (0.52) at the lower end of that range."]}, "run_times": {"this_property": ["Our DFT code, r²SCAN single point with density of states (12 atoms, 140 k-points, 819-point k-mesh for the density of states): 79 s on 16 vCPUs (AMD EPYC)."]}}